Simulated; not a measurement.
{"formula": "Ga2Ge2O7", "space_group": "C2/m", "property": "shifts of the vibrations at Γ with pressure", "method": {"name": "harmonic modes at Γ, from force constants by perturbation theory in r²SCAN, in cells with 2% less and more volume, with the shape and atoms relaxed", "program": "The DFT code, with our own scripts for the modes and their slopes", "known_error": "In our tests on 14 insulators without moments, half of 62 measured slopes, all under 10 cm⁻¹ per GPa, were met within 0.4, and nine in ten within 1.1."}, "notes": ["A Grüneisen parameter is −d ln ν/d ln V, and a slope is that times the frequency over the bulk modulus, both at zero pressure and 0 K.", "A line whose frequency is imaginary or zero is given no shift.", "Under 50 cm⁻¹ neither a Grüneisen parameter nor a slope counts as a value, since a small error in the forces can change them much.", "In our tests, two codes' Grüneisen parameters differed by up to 0.15 for lines above 170 cm⁻¹, and mostly by up to 0.4 for those from 90 to 150, and none under 90 was compared. For a line near 90 cm⁻¹ that pressure softens fast, they were −5.9 and −4.4.", "Polar modes are taken at their transverse frequencies.", "The cell's angles change too, so the axes' changes needn't add up to the volume's.", "A negative frequency is an imaginary one.", "Wavevectors q are in the reciprocal axes of the conventional cell. After ≡ comes the shortest equivalent one.", "The remaining notes are on the crystal's structure and ground state.", "The gap in r²SCAN is typically 20 to 30% too narrow, by our tests."], "caution": "Some of these results are doubtful; see the notes after them.", "values": {"highest_mode_slope_cm-1_per_GPa": null, "highest_mode_gruneisen_parameter": null, "least_gruneisen_parameter_of_modes_from_50_cm-1": null, "modes": [{"frequency_cm-1": -70, "symmetry": "Bu", "allowed_in": "infrared", "gruneisen_parameter": null, "slope_cm-1_per_GPa": null, "kinetic_energy_and_motion": "O 75%, Ge 19%; bends Ge₂O₇ groups"}, {"frequency_cm-1": 10, "symmetry": "Au", "allowed_in": "infrared", "gruneisen_parameter": null, "slope_cm-1_per_GPa": null, "kinetic_energy_and_motion": "O 96%; bends Ge₂O₇ groups"}, {"frequency_cm-1": 126, "symmetry": "Bg", "allowed_in": "Raman", "gruneisen_parameter": null, "slope_cm-1_per_GPa": null, "kinetic_energy_and_motion": "O 55%, Ge 36%; turns Ge₂O₇ groups"}, {"frequency_cm-1": 146, "symmetry": "Bu", "allowed_in": "infrared", "gruneisen_parameter": null, "slope_cm-1_per_GPa": null, "kinetic_energy_and_motion": "O 40%, Ga 31%, Ge 28%"}, {"frequency_cm-1": 156, "symmetry": "Bg", "allowed_in": "Raman", "gruneisen_parameter": null, "slope_cm-1_per_GPa": null, "kinetic_energy_and_motion": "Ga 95%"}, {"frequency_cm-1": 206, "symmetry": "Ag", "allowed_in": "Raman", "gruneisen_parameter": null, "slope_cm-1_per_GPa": null, "kinetic_energy_and_motion": "Ga 68%, Ge 26%"}, {"frequency_cm-1": 207, "symmetry": "Bg", "allowed_in": "Raman", "gruneisen_parameter": null, "slope_cm-1_per_GPa": null, "kinetic_energy_and_motion": "Ga 58%, O 37%"}, {"frequency_cm-1": 237, "symmetry": "Au", "allowed_in": "infrared", "gruneisen_parameter": null, "slope_cm-1_per_GPa": null, "kinetic_energy_and_motion": "O 69%, Ga 29%; bends Ge₂O₇ groups"}, {"frequency_cm-1": 246, "symmetry": "Bu", "allowed_in": "infrared", "gruneisen_parameter": null, "slope_cm-1_per_GPa": null, "kinetic_energy_and_motion": "O 59%, Ga 40%; stretches Ga–O"}, {"frequency_cm-1": 264, "symmetry": "Bu", "allowed_in": "infrared", "gruneisen_parameter": null, "slope_cm-1_per_GPa": null, "kinetic_energy_and_motion": "O 66%, Ge 24%; bends Ge₂O₇ groups"}, {"frequency_cm-1": 282, "symmetry": "Au", "allowed_in": "infrared", "gruneisen_parameter": null, "slope_cm-1_per_GPa": null, "kinetic_energy_and_motion": "O 36%, Ge 32%, Ga 32%"}, {"frequency_cm-1": 291, "symmetry": "Ag", "allowed_in": "Raman", "gruneisen_parameter": null, "slope_cm-1_per_GPa": null, "kinetic_energy_and_motion": "Ge 63%, Ga 19%, O 18%; turns Ge₂O₇ groups"}, {"frequency_cm-1": 311, "symmetry": "Ag", "allowed_in": "Raman", "gruneisen_parameter": null, "slope_cm-1_per_GPa": null, "kinetic_energy_and_motion": "O 88%; bends Ge₂O₇ groups"}, {"frequency_cm-1": 315, "symmetry": "Bg", "allowed_in": "Raman", "gruneisen_parameter": null, "slope_cm-1_per_GPa": null, "kinetic_energy_and_motion": "O 82%, Ge 17%; bends Ge₂O₇ groups"}, {"frequency_cm-1": 365, "symmetry": "Ag", "allowed_in": "Raman", "gruneisen_parameter": null, "slope_cm-1_per_GPa": null, "kinetic_energy_and_motion": "O 84%; bends Ge₂O₇ groups"}, {"frequency_cm-1": 370, "symmetry": "Bu", "allowed_in": "infrared", "gruneisen_parameter": null, "slope_cm-1_per_GPa": null, "kinetic_energy_and_motion": "O 42%, Ga 37%, Ge 21%"}, {"frequency_cm-1": 387, "symmetry": "Ag", "allowed_in": "Raman", "gruneisen_parameter": null, "slope_cm-1_per_GPa": null, "kinetic_energy_and_motion": "Ge 66%, O 27%; stretches Ge–O symmetrically"}, {"frequency_cm-1": 392, "symmetry": "Au", "allowed_in": "infrared", "gruneisen_parameter": null, "slope_cm-1_per_GPa": null, "kinetic_energy_and_motion": "O 90%; bends Ge₂O₇ groups"}, {"frequency_cm-1": 399, "symmetry": "Bg", "allowed_in": "Raman", "gruneisen_parameter": null, "slope_cm-1_per_GPa": null, "kinetic_energy_and_motion": "Ga 36%, O 32%, Ge 32%"}, {"frequency_cm-1": 444, "symmetry": "Bu", "allowed_in": "infrared", "gruneisen_parameter": null, "slope_cm-1_per_GPa": null, "kinetic_energy_and_motion": "O 88%; bends Ge₂O₇ groups"}, {"frequency_cm-1": 528, "symmetry": "Bg", "allowed_in": "Raman", "gruneisen_parameter": null, "slope_cm-1_per_GPa": null, "kinetic_energy_and_motion": "O 99%; bends Ge₂O₇ groups"}, {"frequency_cm-1": 540, "symmetry": "Ag", "allowed_in": "Raman", "gruneisen_parameter": null, "slope_cm-1_per_GPa": null, "kinetic_energy_and_motion": "O 85%; bends Ge₂O₇ groups"}, {"frequency_cm-1": 553, "symmetry": "Au", "allowed_in": "infrared", "gruneisen_parameter": null, "slope_cm-1_per_GPa": null, "kinetic_energy_and_motion": "O 90%; bends Ge₂O₇ groups"}, {"frequency_cm-1": 648, "symmetry": "Bu", "allowed_in": "infrared", "gruneisen_parameter": null, "slope_cm-1_per_GPa": null, "kinetic_energy_and_motion": "O 83%, Ge 17%; stretches Ge–O antisymmetrically"}, {"frequency_cm-1": 754, "symmetry": "Bu", "allowed_in": "infrared", "gruneisen_parameter": null, "slope_cm-1_per_GPa": null, "kinetic_energy_and_motion": "O 96%; stretches Ge–O"}, {"frequency_cm-1": 754, "symmetry": "Au", "allowed_in": "infrared", "gruneisen_parameter": null, "slope_cm-1_per_GPa": null, "kinetic_energy_and_motion": "O 90%; stretches Ge–O antisymmetrically"}, {"frequency_cm-1": 763, "symmetry": "Ag", "allowed_in": "Raman", "gruneisen_parameter": null, "slope_cm-1_per_GPa": null, "kinetic_energy_and_motion": "O 95%; stretches Ge–O"}, {"frequency_cm-1": 865, "symmetry": "Bg", "allowed_in": "Raman", "gruneisen_parameter": null, "slope_cm-1_per_GPa": null, "kinetic_energy_and_motion": "O 91%; stretches Ge–O antisymmetrically"}, {"frequency_cm-1": 875, "symmetry": "Ag", "allowed_in": "Raman", "gruneisen_parameter": null, "slope_cm-1_per_GPa": null, "kinetic_energy_and_motion": "O 96%; stretches Ge–O"}, {"frequency_cm-1": 1088, "symmetry": "Bu", "allowed_in": "infrared", "gruneisen_parameter": null, "slope_cm-1_per_GPa": null, "kinetic_energy_and_motion": "O 95%; stretches Ge–O antisymmetrically"}], "bulk_modulus_GPa": 173, "percent_change_of_axes_for_1_percent_of_volume": {"a": 0.13, "b": 0.51, "c": 0.34}}, "structure": {"cell": {"a": 6.114, "b": 8.454, "c": 4.888, "beta": 101.78}, "sites": [["Ga", "4g", 0, 0.309, 0], ["Ge", "4i", 0.2488, 0, 0.3944], ["O", "2c", 0, 0, 0.5], ["O", "4i", 0.4291, 0, 0.7354], ["O", "8j", 0.2362, 0.1771, 0.2017]], "relaxed_in": "r²SCAN", "starting_structure": "a calculated one from the Open Quantum Materials Database"}, "ground_state": {"method": "r²SCAN", "program": "dft", "energy_above_hull_meV_per_atom": 82, "magnetic_order": "none"}, "notes_on_the_results": {"notes": ["The line at 10 cm⁻¹ would turn imaginary within the range of volume, so its slope holds only close to the relaxed crystal.", "An imaginary frequency means that in r²SCAN the crystal would distort along that vibration. Moving the atoms along the vibration at 70i cm⁻¹ would lower the space group to Cm.", "No shift counts as a value, since the structure is unstable as calculated.", "Its harmonic spectrum, by frozen waves, has a mode of 70i cm⁻¹ at q = (1, 0, 1/2) ≡ (0, 1, 1/2), so the crystal may distort at 0 K, and all of this is for the undistorted structure.", "The remaining notes are on the crystal's structure and ground state.", "Another structure of this formula, one built by analogy in space group C2/c, lies 47 meV per atom below the crystal."]}, "run_times": {"this_property": ["r²SCAN relaxation in a fixed cell, 9 runs (11 atoms, 324 k-points): from 10 s (2 steps) to 20 s (6 steps) on 16 vCPUs (AMD EPYC), summing to 2.0 min.", "r²SCAN DFPT Γ-point phonons with their ground state, 3 runs (11 atoms, 80 k-points): 14 to 21 s each on 16 vCPUs, summing to 49 s.", "Together these used 45 vCPU-minutes."]}}